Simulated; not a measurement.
{"formula": "ScSiSe3", "space_group": "R-3", "property": "one free layer's structure and bands, and the energy to peel it off the crystal", "method": {"name": "r²SCAN+rVV10, with HSE06 for the gap that is marked so", "program": "dft", "known_error": "In our tests its exfoliation energies lay within the wide scatter of measurements for three crystals and 35% under the one measurement for a fourth, the gaps of 11 monolayers were on average a fifth narrower than tunnelling spectra give on a substrate (which itself narrows them), and the ionisation energies of three dichalcogenides were within 0.15 eV of the usual values on a substrate, so that with the narrow gaps their affinities came out 0.4 to 0.6 eV too large, while wide-gap BN's ionisation energy was 1.5 eV too small. Those tests were all without HSE06."}, "notes": ["The layer's values leave out spin–orbit coupling.", "The shortest contact between the crystal's layers is Se–Se.", "The layer was relaxed with about 14 Å of vacuum between its images, keeping its symmetry, and wasn't tested for distortions or unstable vibrations. Its cell is converged to about 0.3% by its stress, with any steps made between relaxations in fixed cells.", "The space group and the ground state are the bulk crystal's, as are the sizes of the errors in the later notes, though their warnings about the method hold for the layer too.", "The remaining notes are on the crystal's structure and ground state.", "The gap in r²SCAN+rVV10 is typically 20 to 30% too narrow, by our tests."], "caution": "Some of these results are doubtful; see the notes after them.", "values": {"exfoliation_energy_meV_per_Å2": 16.7, "exfoliation_energy_meV_per_atom": 61, "layer_band_gap_eV": 1.63, "layer_gap_is_direct": null, "layer_least_direct_gap_eV": 1.65, "layer_least_direct_gap_at": "K", "layer_band_gap_hse06_eV": 2.18, "layer_ionisation_energy_eV": 6.51, "layer_electron_affinity_eV": 4.89, "layer_magnetic_order": "none", "layer_thickness_between_outermost_nuclei_Å": 3.43, "layer_strain_when_freed_percent": 0.0, "layer_spacing_in_the_crystal_Å": 6.66, "shortest_contact_between_layers_Å": 3.88}, "structure": {"free_layer": {"layer_group_in_its_standard_setting": "p-31m", "cell": {"a": 6.492, "b": 6.492, "gamma": 120.0}, "columns": ["element", "x", "y", "height_Å"], "atoms": [["Sc", 0.3333, 0.6667, 0.0], ["Sc", 0.6667, 0.3333, 0.0], ["Si", 0.0, 0.0, -1.122], ["Si", 0.0, 0.0, 1.122], ["Se", 0.0, 0.6602, -1.716], ["Se", 0.3398, 0.3398, -1.716], ["Se", 0.6602, 0.0, -1.716], ["Se", 0.0, 0.3398, 1.716], ["Se", 0.3398, 0.0, 1.716], ["Se", 0.6602, 0.6602, 1.716]], "relaxed_in": "r²SCAN+rVV10"}, "bulk_crystal": {"cell": {"a": 6.492, "c": 19.975}, "sites": [["Sc", "6c", 0, 0, 0.1664], ["Si", "6c", 0, 0, 0.4437], ["Se", "18f", -0.0004, 0.34, 0.5857]], "relaxed_in": "r²SCAN+rVV10", "starting_structure": "a guess, made by putting other elements into another crystal's structure, and relaxing or resizing it with learned potentials"}}, "ground_state": {"method": "r²SCAN+rVV10", "program": "dft", "energy_above_hull_meV_per_atom": 0, "magnetic_order": "none"}, "notes_on_the_results": {"notes": ["The layer's gap comes out indirect, with its valence top at Γ and its conduction bottom at K, but by under 0.1 eV, too little for the method to settle.", "In HSE06, by the DFT code, at the same positions and without spin–orbit coupling, the layer's gap is 2.18 eV, direct or nearly so. The crystal's gap in HSE06 is 2.03 eV."]}, "run_times": {"this_property": ["r²SCAN+rVV10 single point, 7 runs (10 atoms): from 9 s to 29 s (both of those: 4×4×4 k-mesh) on 4 vCPUs (AMD EPYC), summing to 2.0 min.", "r²SCAN+rVV10 relaxation in a fixed cell, 2 runs (10 atoms, 16 k-points, cell with vacuum): 35 s (4 steps) and 85 s (5 steps) on 4 vCPUs (AMD EPYC).", "r²SCAN+rVV10 single point with band energies (10 atoms, 16 k-points, bands at 18 k-points, cell with vacuum): 29 s on 4 vCPUs (AMD EPYC).", "r²SCAN+rVV10 single point with band energies (10 atoms, 16 k-points, bands at 35 k-points, cell with vacuum): 11 s on 16 vCPUs (AMD EPYC).", "HSE06 single point with band energies (10 atoms, 32 k-points, bands at 3 k-points, cell with vacuum): 62 s on 32 vCPUs (AMD EPYC).", "HSE06 single point with band energies (10 atoms, 81 k-points, bands at 3 k-points): 84 s on 16 vCPUs (AMD EPYC).", "Together these used 77 vCPU-minutes."]}}